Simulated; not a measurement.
{"formula": "Li2V(AsO4)(CO3)", "space_group": "P2_1/m", "property": "Bader charges", "method": {"name": "r²SCAN, with Bader's analysis of the density", "program": "our DFT code", "known_error": "In our tests on over 100 crystals, our DFT code's and VASP's mean charges of an element differed by 0.01 e in the median, and by about 0.3 e at most, in perchlorates, where our DFT code's match a calculation with all the electrons."}, "notes": ["Sites are numbered by element in the order of the structure's list, and are given only where an element's atoms differ by 0.05 e or more.", "A Bader charge is not an oxidation state: in a salt it's usually smaller, and in an alloy it also counts how the atoms share the space.", "Our own script averages the atoms' charges, and gives any maximum of the density on a bond between two like atoms of a non-metal or metalloid to those atoms.", "The remaining notes are on the crystal's structure and ground state.", "r²SCAN can choose the wrong magnetic order, or give one to a crystal that really has none."], "caution": "The crystal's structure or ground state is in some doubt; see the notes after the results.", "structure": {"cell": {"a": 5.007, "b": 6.481, "c": 8.586, "beta": 93.56}, "sites": [["Li", "4f", 0.2197, 0.0066, 0.2908], ["V", "2e", 0.7984, 0.25, 0.1667], ["C", "2e", 0.7305, 0.25, 0.4472], ["As", "2e", 0.2855, 0.25, 0.9167], ["O", "2e", 0.1652, 0.25, 0.0972], ["O", "2e", 0.5333, 0.25, 0.3382], ["O", "2e", 0.6218, 0.25, 0.9426], ["O", "2e", 0.6914, 0.25, 0.5899], ["O", "2e", 0.9669, 0.25, 0.3927], ["O", "4f", 0.1712, 0.0466, 0.8105]], "relaxed_in": "r²SCAN", "starting_structure": "a calculated one from the Materials Project"}, "values": {"mean_charges_e": {"Li": 0.93, "V": 1.96, "C": 2.35, "As": 2.85, "O": -1.29}, "charges_of_unlike_sites_e": {"O1": -1.28, "O2": -1.29, "O3": -1.27, "O4": -1.36, "O5": -1.29, "O6": -1.26}, "mean_basin_volumes_Å3": {"Li": 3.6, "V": 8.1, "C": 3.5, "As": 7.5, "O": 16.0}}, "ground_state": {"method": "r²SCAN", "program": "our DFT code", "energy_above_hull_meV_per_atom": 80, "magnetic_order": "antiferromagnetic"}, "notes_on_the_results": {"notes": ["The remaining notes are on the crystal's structure and ground state.", "Without a U, the gap in r²SCAN of a compound with moments on an open d shell can be several times too narrow."]}, "run_times": {"this_property": ["Our DFT code, r²SCAN single point with Bader charges (48 atoms, 72 k-points, spin-polarised): 3.8 min on 16 vCPUs (Intel Xeon)."]}}